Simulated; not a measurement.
{"formula": "Mg2Zr2C", "space_group": "R-3m", "property": "electric field gradients and quadrupole couplings", "method": {"name": "r²SCAN", "program": "dft", "known_error": "In our tests on 74 crystals, 83 quadrupole couplings of various elements lay typically 10% from the measured ones, and within 25% four times in five, though small ones can be far off."}, "notes": ["The gradients are for atoms at rest. Vzz is the tensor's principal value of largest size. A coupling is the size of eQVzz/h, for the isotope's tabulated quadrupole moment Q (Stone, IAEA, INDC(NDS)-0833, 2021)."], "caution": "Some of these results are doubtful; see the notes after them.", "values": {"sites": {"Mg": {"Vzz_1e21_V_per_m2": -1.06, "asymmetry": 0.0, "Vzz_axis": "along c", "isotope": "25Mg", "quadrupole_coupling_size_MHz": 5.12, "highest_NQR_line_MHz": 1.54}, "Zr": {"Vzz_1e21_V_per_m2": 6.39, "asymmetry": 0.0, "isotope": "91Zr", "quadrupole_coupling_size_MHz": 27.2, "highest_NQR_line_MHz": 8.16}, "C": {"Vzz_1e21_V_per_m2": 0.17, "asymmetry": 0.0}}}, "structure": {"cell": {"a": 3.318, "c": 31.285}, "sites": [["Mg", "6c", 0, 0, 0.2082], ["Zr", "6c", 0, 0, 0.3733], ["C", "3a", 0, 0, 0]], "relaxed_in": "r²SCAN", "starting_structure": "a guess, made by putting other elements into another crystal's structure, and relaxing or resizing it with learned potentials"}, "ground_state": {"method": "r²SCAN", "program": "dft", "energy_above_hull_meV_per_atom": 2, "magnetic_order": "none"}, "notes_on_the_results": {"notes": ["At Zr and C, a coarser mesh of k-points may change the gradient by up to a quarter, or by 0.04 × 10²¹ V/m² where it is small."]}, "run_times": {"this_property": ["r²SCAN single point with electric field gradients (5 atoms, 4,563 k-points): 8 s on 16 vCPUs (AMD EPYC).", "r²SCAN single point with electric field gradients (5 atoms, 2,000 k-points): 12 s on 4 vCPUs (AMD EPYC).", "Together these used 2.9 vCPU-minutes."]}}